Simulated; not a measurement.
{"formula": "Co2Ni5Ir2", "space_group": "P-1", "property": "Bader charges", "method": {"name": "r²SCAN, with Bader's analysis of the density", "program": "our DFT code", "known_error": "In our tests on over 100 crystals, our DFT code's and VASP's mean charges of an element differed by 0.01 e in the median, and by about 0.3 e at most, in perchlorates, where our DFT code's match a calculation with all the electrons."}, "notes": ["A Bader charge is not an oxidation state: in a salt it's usually smaller, and in an alloy it also counts how the atoms share the space.", "Our own script averages the atoms' charges, and gives any maximum of the density on a bond between two like atoms of a non-metal or metalloid to those atoms.", "Electrons between the atoms, as in an electride, count as an atom's unless the density has a maximum there.", "The values leave out spin–orbit coupling.", "The remaining notes are on the crystal's structure and ground state.", "r²SCAN puts the magnetic metals Cr, Fe and Co too low in energy beside many of their compounds, so one that has been made can seem unstable, most of all where that element is among its competing phases.", "r²SCAN can give a metal moments that are too large, or that the real one lacks, and can choose the wrong order."], "values": {"mean_charges_e": {"Co": 0.34, "Ni": 0.07, "Ir": -0.51}, "mean_basin_volumes_Å3": {"Co": 10.0, "Ni": 10.6, "Ir": 15.7}}, "structure": {"cell": {"a": 4.387, "b": 4.425, "c": 5.664, "alpha": 82.62, "beta": 74.99, "gamma": 80.03}, "sites": [["Co", "2i", 0.3368, 0.6651, 0.6723], ["Ni", "1a", 0, 0, 0], ["Ni", "2i", 0.2251, 0.4492, 0.1028], ["Ni", "2i", 0.4467, 0.8898, 0.2137], ["Ir", "2i", 0.117, 0.2211, 0.5583]], "relaxed_in": "r²SCAN", "starting_structure": "a calculated one from the Alexandria database"}, "ground_state": {"method": "r²SCAN", "program": "our DFT code", "energy_above_hull_meV_per_atom": 43, "magnetic_order": "ferromagnetic"}, "run_times": {"this_property": ["Our DFT code, r²SCAN single point with Bader charges (9 atoms, 880 k-points, spin-polarised): 2.8 min on 16 vCPUs (AMD EPYC)."]}}